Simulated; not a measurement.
{"formula": "Bi2Si2O7", "space_group": "C2/m", "property": "point defect", "of": {"defect": "Si vacancy"}, "method": {"name": "HSE06 supercell at one k-point, with the atoms held where r²SCAN left them after a search in PBEsol, and corrected for its size", "program": "VASP 6.6.1, with our DFT code for the band gap and the permittivities, and pydefect 0.10.1 for the correction"}, "notes": ["Charges from +4 to −4 were calculated, in a supercell of 88 atoms whose images lie 10.8 Å apart. There, at one mean-value k-point, away from Γ, VASP relaxed 71 defect structures with PBEsol, and then, with r²SCAN, the best at each charge that the defect held. A relaxation stops, often at its first step in the second functional, once it is predicted to gain under 4 meV more in the first or 8 meV in the second, and that gain is counted. One that runs out of steps may have up to 50 meV left. The size correction (after Kumagai and Oba) uses a static permittivity of 11 to 26 by axis.", "Only the nearest neighbours are listed, so longer bonds may be left out.", "In such a compound of Bi, HSE06's gap may be too wide as well as too narrow, and the levels' depths err with it.", "The remaining notes are on the crystal's structure and ground state.", "With spin–orbit coupling a gap in r²SCAN is usually too narrow, so it needn't be nearer the real one than the gap without."], "caution": "Some of these results are doubtful; see the notes after them.", "structure": {"cell": {"a": 7.093, "b": 9.271, "c": 4.714, "beta": 99.98}, "sites": [["Bi", "4g", 0, 0.306, 0], ["Si", "4i", 0.2185, 0, 0.4285], ["O", "2c", 0, 0, 0.5], ["O", "4i", 0.3692, 0, 0.7355], ["O", "8j", 0.2503, 0.1455, 0.251]], "relaxed_in": "r²SCAN", "starting_structure": "a calculated one, made by putting other elements into a structure from the Materials Project or the Crystallography Open Database and relaxing it with the learned potential PET-OMat"}, "values": {"host_band_gap_eV": 3.48, "stable_charges": null, "transition_levels": [{"charges": "+3/+1", "above_valence_band_eV": null, "below_conduction_band_eV": null}, {"charges": "+1/-1", "above_valence_band_eV": 0.69, "below_conduction_band_eV": 2.79}, {"charges": "-1/-2", "above_valence_band_eV": 1.2, "below_conduction_band_eV": 2.28}, {"charges": "-2/-4", "above_valence_band_eV": 1.64, "below_conduction_band_eV": 1.85}]}, "ground_state": {"method": "r²SCAN", "program": "our DFT code", "energy_above_hull_meV_per_atom": 53, "magnetic_order": "none"}, "notes_on_the_results": {"notes": ["VASP then ran HSE06 on ten of the defect's structures and on the perfect cell, with the atoms held. Those are the states that were stable in r²SCAN or might become so, and the hybrid hasn't tested any other charge. The valence-band top is the perfect cell's highest level, moved by r²SCAN's step from its k-point to the true top, and the gap of 3.5 eV is HSE06's by our DFT code. These values leave out spin–orbit coupling, which narrows the ground state's gap by 0.46 eV.", "The study in r²SCAN has these doubts. The closed shell at a charge of +2 came out unstable beside a stable open one, from whose structure it wasn't started. So a lower form or spin of it may have been missed, and its energy and levels aren't settled. The hybrid ran only on its structures, so a level beside a charge of +2 isn't settled here either.", "As the Fermi level rises through the gap, the defect's charge seems to go from +3 to +1, then −1, then −2, then −4. (+3/+1) isn't settled, and came out 0.48 eV above the valence-band top and 3.00 eV below the conduction-band bottom. It takes more than one electron at once (negative U), and there the charge +2 lies 0.19 eV higher. (+1/−1) lies 0.69 eV above the valence-band top and 2.79 eV below the conduction-band bottom. It takes more than one electron at once (negative U), and there the charge 0 lies 0.12 eV higher. (−1/−2) lies 1.20 eV above the valence-band top and 2.28 eV below the conduction-band bottom. (−2/−4) lies 1.64 eV above the valence-band top and 1.85 eV below the conduction-band bottom. It takes more than one electron at once (negative U), and there the charge −3 lies 0.64 eV higher.", "Counting from the valence-band top, the study from r²SCAN's energies, in the same gap, has (+3/+1) at 0.51 eV; (+1/−1) at 0.66 eV; (−1/−2) at 1.15 eV; (−2/−4) at 1.55 eV. Not all of that study's levels are settled.", "At a charge of −4, one O atom nearby moves 1.2 Å, and then has 1 Si at 1.64 Å and 1 Bi at 2.27 Å, while 2 other O atoms move 0.8 to 1.0 Å away from the site. At a charge of −2, one Bi atom nearby moves 1.9 Å towards the site, and then has 5 O at 2.16 to 2.64 Å, and two O have formed a bond of 1.45 Å. At a charge of −1, with one unpaired electron and 79% of the atoms' spin on two O, one Bi atom nearby moves 1.8 Å towards the site, and then has 4 O at 2.15 to 2.38 Å, and two O have formed a bond of 1.34 Å. At a charge of +1, with one unpaired electron and 73% of the atoms' spin on two O, one O atom nearby moves 1.7 Å, into the empty site, and then has 2 O at 1.33 to 1.39 Å, while one other O atom moves 1.2 Å. At a charge of +3, with one unpaired electron and 80% of the atoms' spin on two O, one O atom nearby moves 1.7 Å, and then has 1 O at 1.32 Å, while one other O atom moves 1.6 Å, and 4 atoms have between them formed 2 O–O bonds of 1.25 to 1.32 Å.", "At a charge of 0, HSE06 leaves a force of 2.0 eV/Å, net of any in the perfect cell, on an atom of a localised state that misses being stable by 0.12 eV, so that state might gain up to some tenths of an eV by relaxing.", "At a charge of −2 and −4 at least one starting structure didn't settle, or rearranged the whole cell, and is left out. At a charge of −2 or above, the vacancy's holes can bond the anions around it in many ways. So further starting structures brought those anions together, or moved one towards the empty site. The most promising new structures, if any, were also relaxed in r²SCAN, and count where it finds them clearly lower. A still lower one isn't ruled out.", "The remaining notes are on the crystal's structure and ground state.", "Without spin–orbit coupling, a wide gap in r²SCAN of an oxide of Bi is typically within about 10% of the measured edge of absorption."], "on_the_method": {"known_error": "This sort of defect wasn't checked systematically, but donors' levels deeper than 0.1 eV were 0.3 eV from measured ones on average, and anion vacancies' 0.5 eV."}}, "run_times": {"this_property": ["Our DFT code, r²SCAN single point (11 atoms, 75 k-points): 6 s on 4 vCPUs (Intel Xeon 6975P-C).", "Our DFT code, HSE06 single point with band energies (11 atoms, 75 k-points, bands at 2 k-points): 27 s on 16 vCPUs (AMD EPYC).", "Our DFT code, r²SCAN single point with band energies (11 atoms, 128 k-points, bands at 4 k-points): 7 s on 4 vCPUs (Intel Xeon 6975P-C).", "Our DFT code, r²SCAN DFPT Γ-point phonons, permittivity and Born charges with their ground state (11 atoms, 96 k-points, further k-points of its own for the field's response): 25 s on 16 vCPUs (AMD EPYC).", "pydefect, finite-size charge corrections, 87 runs: 2 to 6 s each on 4 vCPUs, summing to 4.0 min.", "Its runs, timed or not, include those on the perfect crystal, and the semilocal search for the defect's structures."]}}